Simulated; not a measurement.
{"material": "amorphous Nb₅₉Ga₃₁La₁₀ oxide", "family": "optical oxide films and glasses", "design": {"base": "Nb", "second": "Ga", "second_percent": 31, "third": "La", "third_percent": 10, "fourth": null, "fourth_percent": 0}, "nominal_atomic_percent": {"Ga": 10.03, "La": 3.24, "Nb": 19.09, "O": 67.64}, "method": "One cell of this glass, which learned potentials quenched from the melt and DFT then relaxed. One cell's values scatter about the glass's. Springs kept the hot anions from pairing. So fast a quench leaves more disorder than a real glass has, and the composition may really crystallise or unmix. VASP then calculated the cells in r²SCAN+rVV10 at one k-point, without spin. A cell counts as relaxed if no force is over 0.15 eV/Å. A learned potential proposes how the ions follow a strain or a field, and directions in which it slides are pinned. That can leave one cell's modulus a fifth too high. The moduli are Voigt's averages, an upper bound. Neighbours are counted within 1.32 times the cation's usual distance to its three nearest anions, and their means are over the cations. The mean bond length averages each kind of bond's median. The formation energy is from the elements' crystals and molecules, whose runs had their own cutoff and k-meshes, with no correction. The electrons' responses are plain r²SCAN's. The spectrum is of independent electrons on a finer mesh, with the empty bands raised by HSE06's shift. Tauc's line is fitted where α is 30,000 to 200,000 per cm, and no gap is given where it ends well below the cells' lowest transitions. The index is at 633 nm, from ε∞ in a finite field, with that spectrum's dispersion.", "check_against_measurements": {"summary": "Against measurements on dense films and bulk glasses of oxides and oxynitrides, this method's mean error, and its root-mean-square error in a change, were: density 1% low and 5% (45 cases); Young's modulus 18% low and 21% (29 cases); index 1% high and 3% (34 cases); dielectric constant κ 3% low and 37% (76 cases); Tauc gap 13% low and 23% (31 cases, and 1 with no value). Over amorphous materials of all sorts, they were 1% high and 2% for 50 bond lengths, and 1% high and 13% for 53 coordination numbers. No formation energy or thermal conductivity was compared.", "properties": {"density": {"bar": "met", "least_change_taken_as_resolved": "12%"}, "Young's modulus": {"bar": "missed, with an error in a change of 21% (23% among films), against a bar of 11% and 64% for predicting no change", "least_change_taken_as_resolved": "26%"}, "refractive index": {"bar": "missed, with an error in a change of 4.1% among films, against a bar of 3.5% and 19% for predicting no change", "least_change_taken_as_resolved": "7%"}, "dielectric constant κ": {"bar": "missed, with an error in a change of 37% (45% among films), against a bar of 15% and 90% for predicting no change", "least_change_taken_as_resolved": "57%"}, "Tauc gap": {"bar": "missed, with an error in a change of 23%, against a bar of 9% and 39% for predicting no change", "least_change_taken_as_resolved": "26%"}, "mean bond length": {"bar": "missed, with an error in a change of 2.7% among films, against a bar of 2% and 22% for predicting no change", "least_change_taken_as_resolved": "4%"}, "mean coordination number": {"bar": "missed, with an error in a change of 13% (15% among films), against a bar of 10% and 69% for predicting no change", "least_change_taken_as_resolved": "17%"}}}, "atoms_in_the_cell": {"Ga": 10, "La": 3, "Nb": 19, "O": 67}, "density_g_per_cm3": 4.906, "youngs_modulus_gpa": 82.463, "mean_coordination": 5.531, "mean_bond_length_angstrom": 2.011, "formation_energy_ev_per_atom": -2.735, "static_dielectric_constant": 19.34, "refractive_index": 2.082, "tauc_gap_ev": 4.421, "bulk_modulus_gpa": 59.798, "shear_modulus_gpa": 32.462, "electronic_dielectric_constant": 4.151, "hse06_gap_between_levels_at_gamma_ev": 4.192, "failures": [], "structure_from_the_learned_potential": {"cubic_cell_side_angstrom": 11.141, "positions_angstrom": {"Ga": [[7.903, 6.544, 7.425], [1.017, 1.026, 5.454], [8.249, 0.56, 7.727], [3.538, 5.594, 9.201], [2.881, 10.547, 3.602], [8.79, 3.291, 10.98], [3.944, 1.844, 5.385], [9.48, 2.309, 4.64], [4.005, 1.537, 1.283], [1.361, 0.845, 0.692]], "La": [[0.306, 7.229, 7.221], [3.803, 8.471, 0.736], [7.999, 8.208, 2.032]], "Nb": [[10.681, 10.273, 3.175], [4.784, 5.744, 2.765], [11.047, 8.606, 10.635], [6.319, 3.224, 8.602], [3.209, 1.648, 8.858], [5.25, 8.536, 4.326], [1.966, 4.225, 6.603], [6.28, 9.059, 9.222], [9.528, 3.99, 7.765], [0.575, 11.125, 8.566], [3.29, 9.87, 7.136], [5.051, 5.104, 5.935], [7.888, 9.222, 5.53], [0.577, 5.209, 9.993], [6.248, 5.622, 10.808], [10.228, 4.907, 2.556], [6.619, 0.757, 3.164], [1.996, 4.128, 1.468], [9.435, 11.064, 0.492]], "O": [[2.746, 0.17, 1.794], [5.334, 1.39, 4.326], [0.356, 4.541, 8.036], [7.154, 7.829, 4.243], [0.326, 9.114, 8.865], [7.044, 7.381, 8.866], [5.902, 9.225, 11.0], [5.164, 1.881, 9.161], [8.783, 8.19, 6.785], [7.197, 10.54, 8.678], [2.54, 1.045, 4.419], [5.561, 7.431, 2.345], [7.096, 3.822, 10.48], [5.759, 3.501, 6.814], [9.557, 6.581, 2.693], [2.663, 10.78, 8.832], [4.05, 9.292, 2.922], [1.832, 6.38, 8.991], [10.431, 9.192, 1.575], [8.073, 11.045, 6.029], [10.62, 0.813, 4.476], [1.057, 2.628, 0.915], [3.138, 5.94, 1.978], [8.912, 1.474, 10.847], [5.686, 4.931, 1.304], [9.983, 0.302, 8.17], [9.554, 5.706, 6.908], [2.372, 4.65, 10.626], [10.627, 6.864, 9.925], [1.017, 4.53, 2.989], [6.483, 6.118, 6.347], [1.019, 2.726, 6.085], [5.729, 1.111, 1.545], [10.018, 3.961, 9.769], [3.54, 3.17, 1.982], [4.626, 9.145, 8.321], [7.81, 4.752, 8.227], [0.242, 5.217, 0.723], [3.113, 1.439, 10.791], [8.199, 10.788, 1.819], [3.847, 9.898, 5.264], [1.234, 10.841, 6.717], [1.176, 1.694, 8.935], [3.676, 5.589, 7.174], [9.181, 9.496, 10.585], [1.171, 9.777, 3.785], [5.237, 4.752, 9.202], [3.728, 0.964, 7.012], [6.549, 10.091, 3.693], [6.073, 9.024, 6.068], [9.465, 2.702, 6.446], [9.098, 3.913, 1.478], [2.93, 3.402, 8.271], [10.82, 0.563, 1.832], [7.965, 2.26, 8.379], [7.591, 6.659, 0.248], [0.341, 10.901, 10.677], [9.802, 4.002, 4.103], [9.334, 9.36, 4.105], [1.278, 5.689, 5.804], [1.524, 8.379, 0.264], [5.41, 4.558, 4.091], [4.439, 6.839, 4.623], [2.324, 8.407, 6.959], [3.461, 3.62, 5.496], [4.586, 6.695, 10.478], [8.066, 1.777, 3.635]]}}, "structure_relaxed_by_dft": {"cubic_cell_side_angstrom": 11.018, "positions_angstrom": {"Ga": [[7.815, 6.598, 7.378], [0.906, 0.911, 5.37], [8.252, 0.867, 7.456], [3.455, 5.586, 9.044], [2.78, 10.358, 3.492], [8.597, 3.294, 10.997], [3.846, 1.77, 5.256], [9.298, 2.37, 4.596], [4.01, 1.632, 1.283], [1.37, 0.829, 0.666]], "La": [[0.546, 7.501, 6.828], [3.915, 8.297, 0.583], [7.806, 8.107, 2.076]], "Nb": [[10.416, 10.196, 3.143], [4.801, 5.409, 2.45], [10.932, 8.464, 10.638], [6.112, 3.096, 8.619], [3.169, 1.448, 8.741], [4.995, 8.29, 4.218], [1.905, 4.1, 6.536], [6.708, 9.231, 9.439], [9.35, 3.966, 7.773], [0.555, 10.832, 8.375], [3.882, 9.686, 7.083], [5.026, 4.997, 5.819], [7.581, 9.227, 5.482], [0.463, 5.18, 9.833], [6.478, 5.707, 10.198], [10.15, 4.911, 2.619], [6.567, 0.749, 3.076], [1.987, 4.228, 1.425], [9.326, 10.94, 0.429]], "O": [[2.787, 0.208, 1.775], [5.193, 1.351, 4.138], [0.273, 4.153, 8.004], [6.941, 7.732, 4.351], [0.257, 8.912, 8.762], [7.091, 7.419, 8.922], [6.162, 9.219, 0.192], [5.144, 1.595, 9.046], [8.55, 8.259, 6.744], [7.28, 10.735, 8.59], [2.419, 0.975, 4.34], [5.501, 7.222, 2.357], [6.921, 3.698, 10.44], [5.746, 3.423, 6.768], [9.489, 6.584, 2.757], [2.69, 10.525, 8.587], [3.821, 8.974, 2.784], [1.644, 6.247, 8.656], [10.271, 9.03, 1.486], [7.762, 0.063, 5.86], [10.362, 0.812, 4.38], [1.176, 2.627, 0.945], [3.118, 5.95, 1.773], [8.775, 1.487, 10.769], [5.658, 5.022, 0.946], [9.869, 0.33, 8.078], [9.422, 5.668, 6.969], [2.289, 4.687, 10.415], [10.392, 6.786, 9.913], [1.064, 4.568, 3.0], [6.372, 6.07, 6.365], [0.951, 2.631, 5.956], [5.747, 1.13, 1.436], [9.778, 4.026, 9.762], [3.671, 3.346, 1.941], [4.979, 9.286, 8.659], [7.566, 4.979, 8.484], [0.239, 5.179, 0.738], [3.12, 1.41, 10.672], [8.278, 10.71, 1.967], [3.753, 9.7, 5.06], [0.938, 10.498, 6.52], [1.178, 1.494, 8.915], [3.631, 5.414, 7.105], [8.854, 9.392, 10.423], [1.028, 9.64, 3.711], [4.96, 4.447, 9.25], [3.814, 0.778, 6.837], [6.387, 9.94, 3.622], [5.724, 8.99, 6.154], [9.218, 2.573, 6.443], [9.016, 3.838, 1.618], [2.873, 3.151, 8.062], [10.748, 0.547, 1.768], [7.938, 2.462, 8.409], [7.647, 6.467, 0.301], [0.296, 10.662, 10.577], [9.743, 4.076, 4.222], [9.126, 9.264, 4.142], [1.187, 5.606, 5.8], [1.574, 8.145, 0.174], [5.504, 4.512, 3.99], [4.242, 6.671, 4.664], [2.766, 8.302, 7.083], [3.405, 3.556, 5.365], [4.693, 6.715, 10.046], [7.88, 1.93, 3.564]]}}, "run_times": ["melt and quench on the learned potential PET-MAD-S 1.6 (with VASP's single points, to correct its pressure), 6 runs (98 to 99 atoms): 7,814 to 10,681 s each on 4 vCPUs (AMD EPYC).", "r²SCAN+rVV10 relaxation in VASP, 6 runs (98 to 99 atoms): 792 to 5,470 s each on 16 vCPUs (AMD EPYC, Intel Xeon).", "r²SCAN response to a field in VASP, 4 runs (99 atoms): 2,125 to 4,527 s each on 16 vCPUs (AMD EPYC, Intel Xeon).", "r²SCAN response to a field in VASP (again, by damped steps, as the Born charges had missed their sum rule), 2 runs (99 atoms): 5,686 to 6,095 s each on 16 vCPUs (AMD EPYC).", "r²SCAN+rVV10 force constants in VASP, 4 runs (99 atoms): 1,266 to 1,693 s each on 16 vCPUs (AMD EPYC, Intel Xeon).", "r²SCAN+rVV10 elastic constants in VASP, 5 runs (99 atoms): 2,176 to 3,264 s each on 16 vCPUs (AMD EPYC, Intel Xeon).", "HSE06 levels in VASP, 4 runs (99 atoms): 354 to 417 s each on 16 vCPUs (AMD EPYC, Intel Xeon).", "r²SCAN optical spectrum in VASP, 4 runs (99 atoms): 974 to 1,708 s each on 16 vCPUs (AMD EPYC).", "r²SCAN+rVV10 elastic constants in VASP, with no result: 2,952 s on 16 vCPUs (Intel Xeon)."]}